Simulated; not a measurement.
{"formula": "CsUTeO6", "space_group": "Imma", "property": "relaxed structure and formation energy", "method": {"name": "r²SCAN", "program": "dft", "known_error": "On compounds of Pa to Cm in our tests, with or without rVV10, it missed over 50 measured formation enthalpies by 0.07 to 0.08 eV per atom and 147 volumes by 2.2% on average. Its competing phases and elements may have used any of our builds. Put on one zero, their energies agreed within 0.13 meV per atom in nine of ten, but about one magnetic run in fifty ended in another state."}, "notes": ["A learned potential took the relaxation's first steps, and DFT finished it. No distortion of lower symmetry was looked for, except any that an order of spins or orbitals brings, so the crystal may be unstable against one.", "The values with spin–orbit coupling rest on a further run, with no atom moved and the spins started along c. All the others leave it out. With Pa to Cm we haven't tested the coupling's effect on the formation energy against measurement, and it can differ much between functionals and between programs.", "The hull is built from a list of measured and predicted phases of these elements, in the same method. Most of those were relaxed by a learned potential and then loosely by DFT, which in a few left the potential's cell as it was.", "In our tests the cohesive energies of Th to Cm missed by up to 1 eV per atom.", "A label such as O1 counts that element's sites, in the structure's order.", "The formation energy is relative to bcc Cs, α-U, trigonal Te and O₂ molecules.", "Our list of phases has no other structure of this formula, so none was compared.", "A partly filled 5f shell has several states in r²SCAN, and a calculation can end in one that is up to 0.1 eV per atom above the lowest, with another gap and another ranking of the magnetic orders.", "The moments on uranium are the spins alone, without the orbital moment, which opposes the spin and is usually as large or larger. The real moments on uranium, and their order, may be quite different, or they may vanish.", "Uranium has no stable isotope, so this crystal is radioactive.", "With spin–orbit coupling a gap in r²SCAN is usually too narrow, so it needn't be nearer the real one than the gap without.", "r²SCAN can choose the wrong magnetic order, or give one to a crystal that really has none."], "values": {"formation_energy_eV_per_atom": -2.305, "energy_above_hull_meV_per_atom": 0, "cohesive_energy_eV_per_atom": 5.13, "band_gap_eV": 0.85, "gap_is_direct": true, "least_direct_gap_eV": 0.85, "density_g_per_cm3": 6.29, "volume_Å3_per_atom": 17.44, "magnetic_order": "antiferromagnetic", "kind_of_order_is_decided_in_this_method": true, "net_moment_μB_per_formula_unit": 0.0, "formation_energy_with_spin_orbit_eV_per_atom": -2.315, "band_gap_with_spin_orbit_eV": 0.74, "dimensions_of_bonding": 3, "is_polar": false, "nearest_neighbours_Å": {"Te–O": 1.91, "U–O": 2.11, "Cs–O": 3.34}, "neighbours": {"Cs": "12 O at 3.34 to 3.72 Å [6 more O at 4.00 to 4.04 Å]", "U": "6 O (2 at 2.11 and 4 at 2.15 Å) [UO₆ octahedron]", "Te": "6 O (4 at 1.91 and 2 at 1.95 Å) [TeO₆ octahedron, angles 87 to 93°]", "O1": "2 Te at 1.95 Å (141° apart) and 1 Cs at 3.34 Å", "O2": "2 U at 2.11 Å (137° apart) and 3 Cs (1 at 3.39 and 2 at 3.72 Å)", "O3": "1 Te at 1.91 Å, 1 U at 2.15 Å and 2 Cs at 3.37 and 3.72 Å"}, "shortest_distances_of_other_pairs_Å": {"U–U": 3.92}, "lowest_mixture_of_other_formulas": [{"formula": "Cs2UTe3O12", "space_group": "R-3m", "share_of_atoms": 0.5, "formation_energy_eV_per_atom": -1.789, "structure_is_from": "Alexandria"}, {"formula": "Cs2U3O8(TeO3)2", "space_group": "P-1", "share_of_atoms": 0.292, "formation_energy_eV_per_atom": -2.565, "structure_is_from": "the Materials Project"}, {"formula": "Cs4U5O17", "space_group": "Pbcn", "share_of_atoms": 0.181, "formation_energy_eV_per_atom": -3.082}, {"formula": "UO3", "space_group": "I4/mmm", "share_of_atoms": 0.028, "formation_energy_eV_per_atom": -3.24, "structure_is_from": "our own calculations"}], "energy_above_that_mixture_meV_per_atom": -16}, "structure": {"cell": {"a": 7.366, "b": 7.84, "c": 10.871}, "sites": [["Cs", "4e", 0, 0.25, 0.6167], ["U", "4a", 0, 0, 0], ["Te", "4c", 0.25, 0.25, 0.25], ["O", "4e", 0, 0.25, 0.3098], ["O", "4e", 0, 0.25, 0.9282], ["O", "16j", 0.2035, 0.0764, 0.1309]], "relaxed_in": "r²SCAN", "before_relaxation": {"source": "a calculated one from the Alexandria database", "space_group": "Imma", "cell": {"a": 7.639, "b": 7.97, "c": 10.966}, "sites": [["Cs", "4e", 0, 0.25, 0.6115], ["U", "4a", 0, 0, 0], ["Te", "4c", 0.25, 0.25, 0.25], ["O", "4e", 0, 0.25, 0.309], ["O", "4e", 0, 0.25, 0.9321], ["O", "16j", 0.1955, 0.068, 0.1218]]}}, "notes_on_the_results": {"notes": ["Through its 6 O, U shares corners with 2 U (U–O–U 137°) and 4 Te. Through its 6 O, Te shares corners with 4 U and 2 Te (Te–O–Te 141°). That count leaves out Cs.", "The relaxed crystal is itself among the listed phases, one from Alexandria.", "The band gap is direct, at the zone-boundary point k = (0, 0, 1). The valence bands are as high at the zone-boundary point k = (0.5, 0, 0.5), to within 0.01 eV. r²SCAN puts the filled 5f levels of uranium too high and the empty ones too low, so the real gap may be much wider than r²SCAN's, as it was by 1.5 to 2 eV in our tests of three dioxides. Here k is in the reciprocal axes of the conventional cell.", "Spin–orbit coupling changes the gap by at most a third, and on average narrows the direct gaps by under a third of the least one, so the bands are taken not to be inverted by it."]}, "run_times": {"relaxation_and_ground_state": ["The learned potential PET-OMat, first guess at the structure, which DFT may not use (18 atoms): 11 s on 4 vCPUs (AMD EPYC).", "r²SCAN single point, 7 runs (18 atoms): from 13 s (72 k-points, light settings) to 28 s (4×4×4 k-mesh, light settings) on 4 vCPUs, summing to 2.3 min.", "r²SCAN single point, 15 runs: from 8 s (18 atoms, 4×4×4 k-mesh, spin-polarised, light settings) to 40 s (36 atoms, 72 k-points, spin-polarised) on 16 vCPUs, summing to 4.2 min.", "r²SCAN relaxation, 8 runs: from 30 s (18 atoms, 4×4×4 k-mesh, spin-polarised, 2 steps) to 18 min (36 atoms, 64 k-points, spin-polarised, 20 steps) on 16 vCPUs (AMD EPYC), summing to 52 min.", "r²SCAN single point, 2 runs (36 atoms, spin-polarised, light settings): 27 s (32 k-points) and 51 s (36 k-points) on 16 vCPUs (AMD EPYC).", "r²SCAN single point with band energies, 3 runs (18 atoms, spin-polarised): from 12 s (48 k-points, bands at 15 k-points) to 23 s (5×5×5 k-mesh, bands at 32 k-points) on 16 vCPUs (AMD EPYC), summing to 57 s.", "r²SCAN+SOC single point with band energies, 2 runs (18 atoms, 48 k-points): 22 s (bands at 15 k-points) and 36 s (with a search for the band edges over many further k-points) on 16 vCPUs (AMD EPYC).", "Together these used 16 vCPU-hours."]}}